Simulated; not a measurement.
{"formula": "Ni7Ga", "space_group": "Fm-3m", "property": "magnetic ground state among collinear orders", "method": {"name": "r²SCAN", "program": "dft", "known_error": "On metals of V to Ni other than oxides and halides in our tests, it told rightly whether a magnet has a net moment or is an antiferromagnet in 82 of 96, made strong magnets' net moments 14% too large on average, and gave moments to 13 of 22 that have no magnetic order. Its competing phases and elements may have used any of our builds. Put on one zero, their energies agreed within 0.13 meV per atom in nine of ten, but about one magnetic run in fifty ended in another state."}, "notes": ["The moments are spins alone, and a site's is that within a sphere whose radius is about 0.4 of its atom's shortest bond.", "A label such as Ni1 counts that element's sites, in the structure's order.", "Moments that are too large can reverse the polarisation's sign, as they do in iron.", "In our tests r²SCAN made most magnetic metals' net moments too large, a few by over half. A weak moment can be several times too large, and even a large one may not be real."], "caution": "Some of these results are doubtful; see the notes after them.", "structure": {"cell": {"a": 7.019}, "sites": [["Ni", "4a", 0, 0, 0], ["Ni", "24d", 0, 0.25, 0.25], ["Ga", "4b", 0.5, 0.5, 0.5]], "relaxed_in": "r²SCAN", "starting_structure": "a calculated one from the Alexandria database"}, "values": {"magnetic_order": "ferromagnetic", "kind_of_order_is_decided_in_this_method": true, "net_moment_μB_per_formula_unit": 4.04, "magnetisation_T": 0.54, "site_moments_μB": {"Ni1": 0.87, "Ni2": 0.6}, "spin_polarisation_at_fermi_level_percent": -65, "list_of_orders": [{"order": "parallel spins", "energy_meV_per_magnetic_atom": 0}, {"order": "spins opposed in 1/4 of the Ni1–Ni2 pairs at 2.48 Å and half of the Ni2–Ni2 pairs at 3.51 Å (0.2 to 0.6 μB on Ni)", "energy_meV_per_magnetic_atom": 38}, {"order": "spins opposed in 1/3 of the Ni1–Ni2 pairs at 2.48 Å and 1/3 of the Ni2–Ni2 pairs at 3.51 Å (0.3 μB on Ni)", "energy_meV_per_magnetic_atom": 52}]}, "ground_state": {"method": "r²SCAN", "program": "dft", "energy_above_hull_meV_per_atom": 17}, "notes_on_the_results": {"notes": ["By their coarse meshes of k-points, the list's energies can be several meV off.", "The polarisation is averaged over about 0.1 eV, and is negative since it favours the minority spin.", "This is the lowest state found from 11 collinear starts. The list's distances and energies, per Ni, are from rougher runs with fewer k-points, on the structure relaxed from parallel spins. With the two compared states relaxed and with the full k-points, the best other state lies 38 meV per Ni higher. The list leaves out further states, from +54 up."]}}